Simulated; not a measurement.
{"formula": "GdH3", "space_group": "P6_3/mmc", "property": "magnetic ground state among collinear orders", "method": {"name": "r²SCAN", "program": "dft", "known_error": "On compounds whose moments are Gd's in our tests, it told rightly whether a magnet has a net moment or is an antiferromagnet in 74 of 88, and gave a net moment to 14 of the 68 antiferromagnets. Its competing phases and elements may have used one too. Put on one zero, their energies agreed within 0.13 meV per atom in nine of ten, but about one magnetic run in fifty ended in another state."}, "notes": ["The moments are spins alone, and a site's is that within a sphere whose radius is about 0.4 of its atom's shortest bond.", "A real form can lie above another if it is made at high pressure or temperature. DFT can also misrank two forms, as r²SCAN puts rutile above anatase, and hcp Co above bcc."], "caution": "Some of these results are doubtful; see the notes after them.", "structure": {"cell": {"a": 3.72, "c": 6.701}, "sites": [["Gd", "2c", "1/3", "2/3", 0.25], ["H", "2b", 0, 0, 0.25], ["H", "4f", "1/3", "2/3", 0.5931]], "relaxed_in": "r²SCAN", "starting_structure": "a calculated one from the Materials Project"}, "values": {"magnetic_order": "antiferromagnetic", "kind_of_order_is_decided_in_this_method": false, "net_moment_μB_per_formula_unit": 0.0, "site_moments_μB": {"Gd": [6.81, -6.81]}, "list_of_orders": [{"order": "the ground state's order (spins opposed in 2/3 of the Gd–Gd pairs at 3.72 Å, 2/3 at 3.98 Å and 1/3 at 5.45 Å)", "energy_meV_per_magnetic_atom": -0.7}, {"order": "spins opposed in 2/3 of the Gd–Gd pairs at 3.72 Å, half at 3.98 Å and half at 5.45 Å", "energy_meV_per_magnetic_atom": -0.7}, {"order": "spins opposed in 2/3 of the Gd–Gd pairs at 3.72 Å, 2/3 at 3.98 Å and none at 5.45 Å", "energy_meV_per_magnetic_atom": -0.6}, {"order": "spins opposed in 2/3 of the Gd–Gd pairs at 3.72 Å, 1/3 at 3.98 Å and all at 5.45 Å", "energy_meV_per_magnetic_atom": -0.5}, {"order": "parallel spins", "energy_meV_per_magnetic_atom": 0}]}, "ground_state": {"method": "r²SCAN", "program": "dft", "energy_above_hull_meV_per_atom": 6}, "notes_on_the_results": {"notes": ["By their coarse meshes of k-points, the list's energies can be several meV off.", "The lowest orders that were compared lie within 1 meV per magnetic atom of each other, so in this method the crystal would order only below about 10 K, if at all, unless other pairs of spins couple more strongly.", "The crystal lies 6 meV per atom above another structure of this formula, a measured one (COD 1520968) in space group P-3c1.", "The magnetic order is undecided, since the lowest states are too close to rank with confidence. One of them has a net moment of 7.0 μB per formula unit, and the values are for another. Spins are opposed in 2/3 of the Gd–Gd pairs at 3.72 Å and in 2/3 at 3.98 Å.", "This is the lowest state found from seven collinear starts. The list's distances and energies, per Gd, are from rougher runs with fewer k-points, on the structure relaxed from parallel spins. With the full k-points, and relaxed only where that promised a gain, this state lies 0.9 meV per Gd below parallel spins. Relaxing this order promised next to no gain, so its structure is the one to which the parallel start relaxed. The list leaves out further states, from +0.1 up.", "In r²SCAN, a gap as narrow as this crystal's is often half the real one, or less."]}}